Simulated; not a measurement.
{"formula": "Sr2InSbO6", "space_group": "C2/m", "property": "lattice thermal conductivity", "of": {"temperature_K": 300}, "method": {"name": "harmonic phonons by finite displacements in r²SCAN", "program": "Our DFT code for the forces and phonopy 4.13 for the interpolation, with our own scripts for the force constants and sums", "known_error": "In our tests of r²SCAN, 11 of 136 crystals with a measured structure had an imaginary mode, and in 7 crystals whose lowest mode was at 20i to 73i cm⁻¹, VASP's lay within 9 cm⁻¹ of it."}, "notes": ["Wavevectors q are in the reciprocal axes of the conventional cell.", "The values leave out spin–orbit coupling.", "The remaining notes are on the crystal's structure and ground state.", "The gap in r²SCAN is typically 20 to 30% too narrow, by our tests."], "caution": "Some of these results are doubtful; see the notes after them.", "values": {"conductivity_W_per_m_K": null}, "structure": {"cell": {"a": 9.905, "b": 5.73, "c": 5.787, "beta": 125.36}, "sites": [["Sr", "4i", 0.249, 0, 0.741], ["In", "2a", 0, 0, 0], ["Sb", "2d", 0, 0.5, 0.5], ["O", "4i", 0.2608, 0, 0.1845], ["O", "8j", 0.0422, 0.258, 0.3039]], "relaxed_in": "r²SCAN", "starting_structure": "a calculated one from the Alexandria database"}, "ground_state": {"method": "r²SCAN", "program": "our DFT code", "energy_above_hull_meV_per_atom": 0, "magnetic_order": "none"}, "notes_on_the_results": {"notes": ["No conductivity was calculated, since the Boltzmann equation needs every phonon to be real.", "There are imaginary modes at 1 of the 6 wavevectors that were calculated. The lowest calculated mode is 71i cm⁻¹ at the zone-boundary point q = (1, 0, 0). It has 57% of its kinetic energy on O and 43% on Sr. O moves furthest. So the crystal would distort at 0 K, unless zero-point motion prevents it. Heat can make such a structure stable, which harmonic phonons can't show."]}, "run_times": {"this_property": ["Our DFT code, r²SCAN single point, 23 runs (10 atoms, 128 k-points): 13 to 19 s each on 4 vCPUs, summing to 6.3 min.", "Our DFT code, r²SCAN single point, 62 runs (20 atoms, 64 k-points): 7 to 15 s each on 16 vCPUs, summing to 11 min.", "Our DFT code, r²SCAN DFPT permittivity and Born charges with their ground state (10 atoms, 5×5×5 k-mesh, further k-points of its own for the field's response): 22 s on 16 vCPUs (AMD EPYC).", "phonopy, phonon spectrum and thermal properties from given force constants (10 atoms): 5 s on 4 vCPUs (Intel Xeon).", "phonopy, phonon density of states from given force constants (10 atoms): 3 s on 4 vCPUs (Intel Xeon).", "Together these used 3.5 vCPU-hours."]}}